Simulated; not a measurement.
{"formula": "Ag2GeSeS2", "space_group": "Cmc2_1", "property": "spin–orbit splittings at the band edges", "method": {"name": "r²SCAN with spin–orbit coupling", "program": "dft", "known_error": "In our tests on 11 semiconductors with no atom heavier than tellurium, r²SCAN's split-off energies were typically 5% under the measured ones (in Carrier and Wei, arXiv:cond-mat/0403409), while its gaps are usually too narrow, and its spin splittings have had only one test against measurement (Sakano et al., arXiv:1205.3005)."}, "notes": ["The bands, and so the gap, were made self-consistent with spin–orbit coupling, with no atom moved.", "Coordinates of k are in the reciprocal axes of the conventional cell.", "The remaining notes are on the crystal's structure and ground state.", "r²SCAN puts Cu's and Ag's filled d levels too high, so such a compound's gap is typically 0.6 to 1.1 eV too narrow, and can close."], "caution": "Some of these results are doubtful; see the notes after them.", "structure": {"cell": {"a": 11.934, "b": 7.116, "c": 6.653}, "sites": [["Ag", "8b", 0.1677, 0.1425, 0], ["Ge", "4a", 0, 0.3343, 0.4588], ["Se", "4a", 0, 0.3472, 0.8301], ["S", "8b", 0.1555, 0.1912, 0.3757]], "relaxed_in": "r²SCAN", "starting_structure": "a calculated one, made by putting other elements into a structure from the Materials Project or the Crystallography Open Database and relaxing it with the learned potential PET-OMat"}, "values": {"r²SCAN_gap_without_the_coupling_eV": 0.8, "r²SCAN_gap_with_the_coupling_eV": 0.78, "valence_top_at": "near k = (1, 0.26, 0)", "conduction_bottom_at": "near k = (0, 0.01, 0)", "valence_spin_splitting_meV": 29, "conduction_spin_splitting_meV": 2, "conduction_spin_splitting_coefficient_α_eV_Å": 0.22}, "ground_state": {"method": "r²SCAN", "program": "dft", "energy_above_hull_meV_per_atom": 8, "magnetic_order": "none"}, "notes_on_the_results": {"notes": ["r²SCAN's gap with the coupling, 0.78 eV, is well under HSE06's with spin–orbit coupling, 1.44, which can make the spin splittings many times too large.", "Without the coupling, neither edge is a threefold level that lies clear of the other bands, so no split-off energy is given.", "Spins at the valence edge: the band's two branches lie 29 meV apart, with their spins along [1 0 0]. The edge is a valley away from the k-points at which time reversal makes them meet, so it has no Rashba coefficient.", "Spins at the conduction edge: the band's two branches lie 2.0 meV apart. The edge lies 0.005 Å⁻¹ from Γ, where time reversal makes them meet, and under 1 meV lower than the band there. Near Γ they part by 2αk, with a linear coefficient α of 0.22 eV Å along [0 1 0], 0.07 along [1 0 0], and next to nothing at right angles to both. The spins keep mostly to one axis, along [1 0 0]. Their component along it makes up 91% of their squared length, with each direction of k weighted by its splitting squared."]}, "run_times": {"this_property": ["r²SCAN+SOC single point with band energies (12 atoms, 60 k-points, with a search for the band edges): 3.2 min on 16 vCPUs (AMD EPYC)."]}}